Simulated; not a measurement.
{"formula": "Sc3OsAl3Si2", "space_group": "P-62m", "property": "Mössbauer parameters", "of": {"nucleus": "189Os"}, "method": {"name": "r²SCAN", "program": "dft", "known_error": "These runs use's own PAW data, which differ from the ground state's."}, "notes": ["The parameters are for atoms at rest. Velocities are for the γ ray of 36.2 keV. The coupling is eQVzz, for the ground level's tabulated quadrupole moment Q of +860 mb (Stone, IAEA, INDC(NDS)-0833, 2021).", "The isomer shift is against a source of ¹⁸⁹Ir, from the density at the nucleus by a straight line that is fitted to the measured shifts of 5 sites. So few sites, none of them in an alloy, make the known error itself unsure, and three of them are complex ions, which we calculated in salts of our own choice. We haven't compared this nucleus's calculated couplings with measured ones.", "Spin–orbit coupling is left out, which can move the gradients at and beside Os. In our tests it moved some heavy elements' by next to nothing, and Bi's in Bi₂Se₃ by over half."], "caution": "Some of these results are doubtful; see the notes after them.", "structure": {"cell": {"a": 6.59, "c": 4.101}, "sites": [["Sc", "3f", 0.4242, 0, 0], ["Os", "1a", 0, 0, 0], ["Al", "3g", 0.7638, 0, 0.5], ["Si", "2d", "1/3", "2/3", 0.5]], "relaxed_in": "r²SCAN", "starting_structure": "a calculated one from the Alexandria database"}, "values": {"sites": {"Os": {"isomer_shift_mm_per_s": -0.55, "quadrupole_coupling_mm_per_s": -0.76, "Vzz_1e21_V_per_m2": -1.07, "asymmetry": 0, "Vzz_axis": "along c"}}}, "ground_state": {"method": "r²SCAN", "program": "dft", "energy_above_hull_meV_per_atom": 0, "magnetic_order": "none"}, "notes_on_the_results": {"notes": ["At Os, a coarser mesh of k-points changes the quadrupole coupling by 0.08 mm/s.", "By Löwdin's projections in the DFT code, Os's d orbitals hold 7.36 electrons, and dxy + dx²−y² − (dxz + dyz)/2 − dz² is +0.04, with z along the axis of Vzz. These counts move charge from anions to cations, so they compare only between sites with like neighbours, and to about 0.03 electron. A positive imbalance makes Vzz more positive, but uneven p orbitals, which aren't counted, often outweigh it."]}, "run_times": {"this_property": ["r²SCAN single point with electric field gradients (9 atoms, 3,380 k-points): 1.8 min on 4 vCPUs (Intel Xeon).", "r²SCAN single point with electric field gradients on a coarser k-mesh as a check (9 atoms, 1,600 k-points): 88 s on 4 vCPUs (Intel Xeon).", "r²SCAN single point (9 atoms, 768 k-points): 11 s on 4 vCPUs (AMD EPYC).", "Together these used 14 vCPU-minutes."]}}